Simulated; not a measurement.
{"formula": "La2MgMnO6", "space_group": "R-3", "property": "band gap", "method": {"name": "HSE06, without phonons or spin–orbit coupling", "program": "dft", "known_error": "In our tests on 44 magnetic insulators of 3d metals, HSE06 missed the measured gap, mostly an edge of absorption, by 0.7 eV on average, and was usually too wide."}, "notes": ["Whether the gap is direct is judged in the zone of the magnetic cell, which is twice as large as the crystal's primitive cell and folds its bands.", "Excitations within a partly filled d shell can absorb light far below this gap.", "The remaining notes are on the crystal's structure and ground state.", "r²SCAN+U can choose the wrong magnetic order, or give one to a crystal that really has none."], "structure": {"cell": {"a": 5.517, "c": 13.283}, "sites": [["La", "6c", 0, 0, 0.2505], ["Mg", "3a", 0, 0, 0], ["Mn", "3b", 0, 0, 0.5], ["O", "18f", 0.0138, 0.4483, 0.2479]], "relaxed_in": "r²SCAN+U (U = 1.7 eV on Mn)", "starting_structure": "a calculated one from the Materials Project"}, "values": {"band_gap_eV": 4.03, "gap_type": "indirect", "least_direct_gap_eV": 4.18, "sizes_of_the_largest_moments_within_atomic_spheres_μB": {"Mn": 2.59}}, "ground_state": {"method": "r²SCAN+U", "program": "dft", "energy_above_hull_meV_per_atom": 0, "band_gap_eV": 2.94, "magnetic_order": "antiferromagnetic"}, "run_times": {"this_property": ["HSE06 single point with band energies (20 atoms, 32 k-points, bands at 1 k-point, spin-polarised): 2.6 min on 16 vCPUs (AMD EPYC)."]}}